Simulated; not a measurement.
{"formula": "AgCuPuO5", "space_group": "C2/c", "property": "orbital make-up of the electronic states", "method": {"name": "r²SCAN+U (U = 3 eV on Cu), with Löwdin's projections of the states", "program": "our DFT code", "known_error": "In our tests on eleven compounds of Cr to Ni, VASP's U, which acts on other orbitals than our DFT code's, gave the d states 1 to 9 points more of the valence edge, in one made the lowest empty state another band's, and moved the d states' centre up by up to 0.4 eV and the anion's p down by up to 0.6 in the five where those were compared, while another choice of orbitals often changes a share by 10 to 60% of itself."}, "notes": ["Our DFT code projects the states on free atoms' orbitals, made orthogonal by Löwdin's method, and our own script averages over energy, so counts and shares are approximate.", "A shell's centre is the mean energy of the middle 80% of its filled states, over all its element's atoms, and its marks are the means around their 10% and 90% points. Its count includes its share of the bonds, so a formally empty shell has one too.", "What a shell has below the lowest energy that is counted, as in the 2s bands of N, O and F, is left out, so its count can be short.", "Energies are from the valence-band top, and states are counted down to −12 eV. A shell may have gaps between its marks, so its centre is a mean and needn't be a level. Weight in a distant band can pull a mark far out, and the centre too.", "The U lowers the filled states of the shell that it acts on and raises the empty ones, so these figures depend on its size.", "In reality the 5f states of Pu are much changed by spin–orbit coupling and by correlation, which are left out, so their figures are only a rough guide.", "The shares of the highest filled and the lowest empty state are means over any states that are degenerate with them. Those within 0.3 eV can differ, since a flatter band nearby can outweigh that state.", "The rest of the states lies in shells that aren't named, such as most elements' outer s, or in no orbital, as between the atoms. Most metals' empty p shells aren't projected on, so their neighbours' counts and shares take in part of that weight.", "The d shell of Pu is wide enough to take in part of the neighbours' states, so its weight in the filled states can be too high.", "The remaining notes are on the crystal's structure and ground state.", "A partly filled 5f shell has several states in r²SCAN, and a calculation can end in one that is up to 0.1 eV per atom above the lowest, with another gap and another ranking of the magnetic orders.", "r²SCAN puts the filled 5f levels of plutonium too high and the empty ones too low, so the real gap may be much wider than r²SCAN's, as it was by 1.5 to 2 eV in our tests of three dioxides.", "r²SCAN+U can choose the wrong magnetic order, or give one to a crystal that really has none.", "Where Cu is beyond divalent, the gap and the moments can be false: r²SCAN with a U gave both to LaCuO₃, whose films are paramagnetic metals (Wang et al., arXiv:2504.07369, 2025)."], "caution": "The crystal's structure or ground state is in some doubt; see the notes after the results.", "structure": {"cell": {"a": 7.212, "b": 10.045, "c": 6.968, "beta": 114.17}, "sites": [["Ag", "4e", 0, 0.0689, 0.25], ["Cu", "4e", 0, 0.4705, 0.25], ["Pu", "4c", 0.25, 0.25, 0], ["O", "4e", 0, 0.8394, 0.25], ["O", "8f", 0.0786, 0.3309, 0.1062], ["O", "8f", 0.2294, 0.4145, 0.8174]], "relaxed_in": "r²SCAN+U (U = 3 eV on Cu)", "starting_structure": "a calculated one from the Alexandria database"}, "values": {"filled_shells": {"Ag 4d": {"electrons_per_atom": 9.7, "centre_eV": -2.25, "lower_mark_eV": -4.0, "upper_mark_eV": -0.8}, "Cu 3d": {"electrons_per_atom": 9.2, "centre_eV": -3.97, "lower_mark_eV": -5.9, "upper_mark_eV": -1.9}, "Pu 6d": {"electrons_per_atom": 1.6, "centre_eV": -4.43, "lower_mark_eV": -5.9, "upper_mark_eV": -2.3}, "Pu 5f": {"electrons_per_atom": 4.8, "centre_eV": -2.49, "lower_mark_eV": -4.5, "upper_mark_eV": -1.0}, "O 2p": {"electrons_per_atom": 4.6, "centre_eV": -3.35, "lower_mark_eV": -5.6, "upper_mark_eV": -1.1}}, "shares_within_0.3_eV_of_the_valence_band_top_percent": {"O 2p": 39, "Ag 4d": 39, "Pu 5f": 10, "Cu 3d": 6, "Pu 6d": 1, "the rest": 6}, "shares_within_0.3_eV_of_the_conduction_band_bottom_percent": {"Pu 5f": 52, "Cu 3d": 23, "O 2p": 18, "Ag 4d": 2, "the rest": 4}, "shares_of_the_highest_filled_state_percent": {"O 2p": 45, "Ag 4d": 43, "Pu 5f": 4, "Cu 3d": 1, "Pu 6d": 1, "the rest": 6}, "shares_of_the_lowest_empty_state_percent": {"Cu 3d": 40, "Pu 5f": 39, "O 2p": 14, "Ag 4d": 1, "the rest": 5}}, "ground_state": {"method": "r²SCAN+U", "program": "our DFT code", "energy_above_hull_meV_per_atom": 124, "magnetic_order": "antiferromagnetic"}, "notes_on_the_results": {"notes": ["The remaining notes are on the crystal's structure and ground state.", "The ground state's moments on plutonium are the spins alone, without the orbital moments that spin–orbit coupling brings. The real moments on plutonium, and their order, may be quite different, or they may vanish.", "The electrons with a U may settle in several states, and this is the lowest that a search found in this cell.", "The ground state's band edges weren't searched for again with spin–orbit coupling, so its gap with that may be too wide."]}, "run_times": {"this_property": ["Our DFT code, r²SCAN+U single point with density of states (32 atoms, 75 k-points, 486-point k-mesh for the density of states, spin-polarised): 8.0 min on 16 vCPUs (Intel Xeon)."]}}